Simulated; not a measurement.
{"formula": "Y3Pt12Sn", "space_group": "P4/mmm", "property": "Mössbauer parameters", "of": {"nucleus": "119Sn"}, "method": {"name": "r²SCAN", "program": "dft", "known_error": "In our tests its isomer shifts missed 27 measured ones by 0.12 mm/s on average, and its splittings were typically a quarter off, and too large for tin(II)."}, "notes": ["The parameters are for atoms at rest. Velocities are for the γ ray of 23.87 keV. The splitting has the sign of eQVzz, for the excited level's tabulated quadrupole moment Q of −132 mb (Stone, IAEA, INDC(NDS)-0833, 2021).", "The isomer shift is against CaSnO₃ or SnO₂, from the density at the nucleus by a straight line that is fitted to the measured shifts of 27 sites. How well it ranks similar crystals hasn't been tested.", "Spin–orbit coupling is left out, which can move the gradients at and beside Pt and Sn. In our tests it moved some heavy elements' by next to nothing, and Bi's in Bi₂Se₃ by over half."], "values": {"sites": {"Sn": {"isomer_shift_mm_per_s": 1.44, "quadrupole_splitting_mm_per_s": 0.1, "Vzz_1e21_V_per_m2": -1.25, "asymmetry": 0, "Vzz_axis": "along c"}}}, "structure": {"cell": {"a": 4.086, "c": 16.265}, "sites": [["Y", "1a", 0, 0, 0], ["Y", "2g", 0, 0, 0.2514], ["Pt", "1c", 0.5, 0.5, 0], ["Pt", "1d", 0.5, 0.5, 0.5], ["Pt", "2h", 0.5, 0.5, 0.2541], ["Pt", "4i", 0, 0.5, 0.1264], ["Pt", "4i", 0, 0.5, 0.3798], ["Sn", "1b", 0, 0, 0.5]], "relaxed_in": "r²SCAN", "starting_structure": "a calculated one from the Alexandria database"}, "ground_state": {"method": "r²SCAN", "program": "dft", "energy_above_hull_meV_per_atom": 1, "magnetic_order": "none"}, "notes_on_the_results": {"notes": ["At Sn, a coarser mesh of k-points changes the quadrupole splitting by 0.01 mm/s.", "By Löwdin's projections, Sn's valence shell holds 1.44 s and 2.56 p electrons, of which the p orbital along the axis of Vzz holds 0.86 electrons, and the two across it 0.85 each on average. These counts move charge from anions to cations, so they compare only between sites with like neighbours, and to about 0.03 electron. In our tests an imbalance of under 0.2 electron followed the gradient poorly. In a few test crystals an s electron was worth about +3.6 mm/s of shift, and a p electron −0.4."]}, "run_times": {"this_property": ["r²SCAN single point with electric field gradients (16 atoms, 676 k-points): 19 s on 16 vCPUs (AMD EPYC).", "r²SCAN single point with electric field gradients (16 atoms, 324 k-points): 22 s on 4 vCPUs (AMD EPYC).", "r²SCAN single point (16 atoms, 768 k-points): 26 s on 16 vCPUs (AMD EPYC).", "Together these used 13 vCPU-minutes."]}}